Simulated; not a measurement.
{"formula": "Cr3Al", "space_group": "Pm-3n", "property": "band gap", "method": {"name": "HSE06, without phonons or spin–orbit coupling", "program": "dft", "known_error": "In our tests HSE06 closed several narrow gaps, of up to 0.3 eV, and an optical one of 0.75 eV. A zero can also be false where the real crystal has a lower symmetry."}, "notes": ["The remaining notes are on the crystal's structure and ground state.", "r²SCAN puts the magnetic metals Cr, Fe and Co too low in energy beside many of their compounds, so one that has been made can seem unstable, most of all where that element is among its competing phases.", "r²SCAN can give a metal moments that are too large, or that the real one lacks, and can choose the wrong order.", "r²SCAN's large moments on Cr made several metals' volumes over 5% too large in our tests."], "caution": "The crystal's structure or ground state is in some doubt; see the notes after the results.", "values": {"band_gap_eV": 0.0}, "structure": {"cell": {"a": 4.88}, "sites": [["Cr", "6c", 0.25, 0, 0.5], ["Al", "2a", 0, 0, 0]], "relaxed_in": "r²SCAN", "starting_structure": "a calculated one from the Alexandria database"}, "ground_state": {"method": "r²SCAN", "program": "dft", "energy_above_hull_meV_per_atom": 141, "band_gap_eV": 0.0, "magnetic_order": "antiferromagnetic"}, "notes_on_the_results": {"notes": ["The remaining notes are on the crystal's structure and ground state.", "In its magnetic order, a distortion strains the crystal by up to 0.6% and shifts atoms by up to 0.09 Å, which is averaged out in the structure that is given."]}, "run_times": {"this_property": ["HSE06 single point with band energies (8 atoms, 128 k-points, bands at 3 k-points, spin-polarised): 98 s on 16 vCPUs (AMD EPYC).", "HSE06 single point (8 atoms, 128 k-points, spin-polarised): 58 s on 16 vCPUs (AMD EPYC).", "Together these used 42 vCPU-minutes."]}}